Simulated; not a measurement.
{"formula": "NpO2I", "space_group": "P2_1/m", "property": "magnetic ground state among collinear orders", "method": {"name": "r²SCAN+rVV10", "program": "dft", "known_error": "On compounds of Ce, Yb and the actinides in our tests, it told rightly whether a magnet has a net moment or is an antiferromagnet in 29 of 41, and gave moments to 30 of 43 that have no magnetic order."}, "notes": ["The moments are spins alone, and a site's is that within a sphere whose radius is about 0.4 of its atom's shortest bond.", "The values with spin–orbit coupling rest on a further run, with no atom moved and the spins started along c. All the others leave it out. A small change in an actinide's spin doesn't show that the coupling matters little.", "A partly filled 5f shell has several states in r²SCAN, and a calculation can end in one that is up to 0.1 eV per atom above the lowest, with another gap and another ranking of the magnetic orders. An order of the 5f electrons can distort a crystal far more here than it really does: in our tests it strained a cubic one by 3.5%.", "The moments on neptunium are the spins alone, without the orbital moment, which opposes the spin and is usually as large or larger. The real moments on neptunium, and their order, may be quite different, or they may vanish.", "r²SCAN puts the filled 5f levels of neptunium too high and the empty ones too low, so the real gap may be much wider than r²SCAN's, as it was by 1.5 to 2 eV in our tests of three dioxides.", "The ground state's two gaps alone don't show whether spin–orbit coupling has inverted the bands.", "With spin–orbit coupling a gap in r²SCAN+rVV10 is usually too narrow, unless the bands are inverted, so it needn't be nearer the real one than the gap without."], "caution": "Some of these results are doubtful; see the notes after them.", "values": {"magnetic_order": "antiferromagnetic", "kind_of_order_is_decided_in_this_method": true, "net_moment_μB_per_formula_unit": 0.0, "site_moments_μB": {"Np": [1.78, -1.78]}, "with_spin_orbit": {"sizes_of_spin_moments_μB": {"Np": 1.64}}, "without_it_on_the_same_k_points": {"sizes_of_spin_moments_μB": {"Np": 1.78}}, "list_of_orders_from_another_structure_or_filling": [{"order": "spins opposed in 3/4 of the Np–Np pairs at 3.63 Å, half at 4.05 Å and all at 4.09 Å", "energy_meV_per_magnetic_atom": -199}, {"order": "the ground state's order (spins opposed in half of the Np–Np pairs at 3.63 Å, all at 4.05 Å and all at 4.09 Å)", "energy_meV_per_magnetic_atom": -196}, {"order": "spins opposed in none of the Np–Np pairs at 3.63 Å, none at 4.05 Å and all at 4.09 Å", "energy_meV_per_magnetic_atom": -194}, {"order": "spins opposed in all of the Np–Np pairs at 3.63 Å, none at 4.05 Å and all at 4.09 Å", "energy_meV_per_magnetic_atom": -192}, {"order": "parallel spins", "energy_meV_per_magnetic_atom": 0}]}, "structure": {"cell": {"a": 4.094, "b": 4.025, "c": 11.09, "beta": 100.16}, "sites": [["Np", "2e", 0.0442, 0.25, 0.141], ["O", "2e", 0.5501, 0.25, 0.1439], ["O", "2e", 0.9916, 0.25, 0.9316], ["I", "2e", 0.8158, 0.25, 0.6375]], "relaxed_in": "r²SCAN+rVV10", "starting_structure": "a guess, made by putting other elements into a known structure and scaling its cell"}, "ground_state": {"method": "r²SCAN+rVV10", "program": "dft", "energy_above_hull_meV_per_atom": 193}, "notes_on_the_results": {"notes": ["By their coarse meshes of k-points, the list's energies can be several meV off.", "The crystal's relaxation began in space group Cmcm with 8 atoms in the primitive cell, and didn't keep that symmetry.", "Spins are opposed in half of the Np–Np pairs at 3.68 Å and in all at 4.02 Å. The spins form alternating (111) layers, 2.7 Å apart. The pairs that O bridges at over 140° are Np–O–Np at 4.09 Å (178°), all opposed.", "This is the lowest state found from 16 collinear starts. The list's distances and energies, per Np, are from rougher runs with fewer k-points, on the structure to which parallel spins first relaxed. With the two compared states relaxed and with the full k-points, this state lies 14.5 meV per Np below parallel spins. The order that is lowest in the list ends 3.9 meV per Np above this one. The list leaves out further states, from −71 up. In the list, the state at 0 is a metal.", "Parallel spins gain 207 meV per Np by a distortion that changes the crystal's symmetry, to which an opposed order led, and the comparison allows for that. Much of that gain may come from another filling of the f orbitals, and not from the atoms' moves.", "The list is from before parallel spins gained 207 meV per Np, so its differences hold much of that gain, and aren't couplings of the spins."]}}